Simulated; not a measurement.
{"formula": "Ba2CoSbO6", "space_group": "I4/mmm", "property": "infrared spectrum", "method": {"name": "r²SCAN+U (U = 2.3 eV on Co), from the harmonic vibrations at Γ and the Born charges, with those charges from Berry phases, and with the electronic permittivity in HSE06", "program": "dft", "known_error": "In our tests of r²SCAN on 200 measured infrared and Raman lines of 41 crystals, half of the frequencies were within 1.6% and nine in ten within 7%, soft ones worst, but no intensity was compared with a measurement; none of those tests was on a magnet."}, "notes": ["In our tests HSE06's electronic permittivity was 5% below the measured one in MnO, and 7 to 25% below PBEsol+U's in four oxides.", "By symmetry, the optical modes are 2A1g + 2B1g + B2g + 3Eg, seen in Raman spectra alone; 4A2u + 5Eu, seen in infrared spectra alone; and A2g + B1u, seen in neither.", "Only a few kinds of bond are examined in naming a mode's motion, so it may also stretch others.", "The lines are at their harmonic, transverse frequencies. Stability away from Γ wasn't calculated. Intensities are areas, averaged over directions and for a mole of the formula as it's written. A relative one has the largest as 100, and is null where symmetry forbids the line. Brackets give the direction of the field that is absorbed. Only the main shares of the kinetic energy are given.", "The values leave out spin–orbit coupling.", "The remaining notes are on the crystal's structure and ground state.", "In our tests on oxides, the gap in r²SCAN with a U missed measured ones by 0.5 eV on average, and was about as often too wide as too narrow.", "r²SCAN+U can choose the wrong magnetic order, or give one to a crystal that really has none."], "values": {"infrared_active_lines": 9, "strongest_line_cm-1": 241, "its_intensity_km_per_mol": 3136, "total_intensity_km_per_mol": 10740, "highest_polar_longitudinal_frequency_cm-1": 723, "lines": [{"frequency_cm-1": 123, "symmetry": "Eg", "relative_intensity": null, "raman_active": true, "kinetic_energy": "Ba 95%"}, {"frequency_cm-1": 133, "symmetry": "B1g", "relative_intensity": null, "raman_active": true, "kinetic_energy": "Ba 100%"}, {"frequency_cm-1": 145, "symmetry": "A2u (∥ c)", "relative_intensity": 2, "raman_active": false, "kinetic_energy": "Ba 49%, Sb 28%"}, {"frequency_cm-1": 145, "symmetry": "Eg", "relative_intensity": null, "raman_active": true, "kinetic_energy": "O 95%"}, {"frequency_cm-1": 150, "symmetry": "Eu (⊥ c)", "relative_intensity": 11, "raman_active": false, "kinetic_energy": "Ba 50%, Sb 22%, O 16%"}, {"frequency_cm-1": 151, "symmetry": "A2g", "relative_intensity": null, "raman_active": false, "kinetic_energy": "O 100%"}, {"frequency_cm-1": 190, "symmetry": "Eu (⊥ c)", "relative_intensity": 63, "raman_active": false, "kinetic_energy": "Co 74%, O 22%", "motion": "stretches Co–O"}, {"frequency_cm-1": 241, "symmetry": "A2u (∥ c)", "relative_intensity": 100, "raman_active": false, "kinetic_energy": "O 74%, Sb 21%"}, {"frequency_cm-1": 260, "symmetry": "B1u", "relative_intensity": null, "raman_active": false, "kinetic_energy": "O 100%"}, {"frequency_cm-1": 271, "symmetry": "Eu (⊥ c)", "relative_intensity": 0, "raman_active": false, "kinetic_energy": "O 99%"}, {"frequency_cm-1": 315, "symmetry": "Eu (⊥ c)", "relative_intensity": 52, "raman_active": false, "kinetic_energy": "O 55%, Sb 41%"}, {"frequency_cm-1": 327, "symmetry": "A2u (∥ c)", "relative_intensity": 0, "raman_active": false, "kinetic_energy": "Co 65%, Sb 29%"}, {"frequency_cm-1": 366, "symmetry": "B1g", "relative_intensity": null, "raman_active": true, "kinetic_energy": "O 100%"}, {"frequency_cm-1": 372, "symmetry": "Eg", "relative_intensity": null, "raman_active": true, "kinetic_energy": "O 100%"}, {"frequency_cm-1": 451, "symmetry": "A1g", "relative_intensity": null, "raman_active": true, "kinetic_energy": "O 100%", "motion": "stretches Sb–O and Co–O"}, {"frequency_cm-1": 469, "symmetry": "B2g", "relative_intensity": null, "raman_active": true, "kinetic_energy": "O 100%", "motion": "stretches Sb–O and Co–O"}, {"frequency_cm-1": 553, "symmetry": "A2u (∥ c)", "relative_intensity": 56, "raman_active": false, "kinetic_energy": "O 92%", "motion": "stretches Co–O and Sb–O"}, {"frequency_cm-1": 576, "symmetry": "Eu (⊥ c)", "relative_intensity": 58, "raman_active": false, "kinetic_energy": "O 91%", "motion": "stretches Sb–O"}, {"frequency_cm-1": 709, "symmetry": "A1g", "relative_intensity": null, "raman_active": true, "kinetic_energy": "O 100%", "motion": "stretches Sb–O and Co–O"}]}, "structure": {"cell": {"a": 5.831, "c": 7.86}, "sites": [["Ba", "4d", 0, 0.5, 0.25], ["Co", "2a", 0, 0, 0], ["Sb", "2b", 0, 0, 0.5], ["O", "4e", 0, 0, 0.2395], ["O", "8h", 0.2599, 0.2599, 0]], "relaxed_in": "r²SCAN+U (U = 2.3 eV on Co)", "starting_structure": "a calculated one from the Alexandria database"}, "ground_state": {"method": "r²SCAN+U", "program": "dft", "energy_above_hull_meV_per_atom": 10, "magnetic_order": "antiferromagnetic", "kind_of_order_is_decided_in_this_method": false}, "notes_on_the_results": {"notes": ["The Born charges, as means over directions and each element's atoms, are 2.76 for Ba, 4.26 for Co, 5.95 for Sb and −2.62 for O. A line's dipole needn't follow from the mean Born charges, since their principal values run from −4.85 to −1.85 for O.", "The remaining notes are on the crystal's structure and ground state.", "The crystal lies 10 meV per atom above another structure of this formula, one built by analogy with a form of Ba₂CoIrO₆, in space group C2/m."]}, "run_times": {"this_property": ["r²SCAN+U finite-difference Γ-point phonons with their ground state (20 atoms, 64 k-points, spin-polarised): 2.0 min on 16 vCPUs (AMD EPYC).", "r²SCAN+U single point with Berry-phase polarisation, 5 runs (20 atoms, 100 k-points, spin-polarised): 17 to 45 s each on 4 vCPUs (AMD EPYC), summing to 3.0 min.", "r²SCAN+U single point with Berry-phase polarisation, 8 runs (20 atoms, 100 k-points, spin-polarised): 9 to 29 s each on 16 vCPUs (AMD EPYC), summing to 2.5 min.", "HSE06 single point (20 atoms, 3×3×3 k-mesh, spin-polarised): 1.8 min on 16 vCPUs (AMD EPYC).", "HSE06 DFPT permittivity and Born charges with their ground state (20 atoms, 3×3×3 k-mesh, further k-points of its own for the field's response, spin-polarised): 3.0 min on 32 vCPUs (AMD EPYC).", "Together these used 3.5 vCPU-hours."]}}